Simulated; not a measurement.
{"formula": "Pd7SnSb2As2", "space_group": "I4/mmm", "property": "band gap", "method": {"name": "HSE06, without phonons or spin–orbit coupling, but for the values that name the coupling", "program": "dft", "known_error": "In our tests HSE06 closed several narrow gaps, of up to 0.3 eV, and an optical one of 0.75 eV. A zero can also be false where the real crystal has a lower symmetry."}, "values": {"band_gap_eV": 0.0, "band_gap_with_spin_orbit_eV": 0.0}, "structure": {"cell": {"a": 3.907, "c": 30.433}, "sites": [["Pd", "2a", 0, 0, 0], ["Pd", "4e", 0, 0, 0.1986], ["Pd", "8g", 0, 0.5, 0.0691], ["Sn", "2b", 0, 0, 0.5], ["Sb", "4e", 0, 0, 0.2863], ["As", "4e", 0, 0, 0.1178]], "relaxed_in": "r²SCAN", "starting_structure": "a calculated one from the Alexandria database"}, "ground_state": {"method": "r²SCAN", "program": "dft", "energy_above_hull_meV_per_atom": 53, "band_gap_eV": 0.0, "band_gap_with_spin_orbit_eV": 0.0, "magnetic_order": "none"}, "notes_on_the_results": {"notes": ["When HSE06 is made self-consistent with spin–orbit coupling, there is still no gap."]}, "run_times": {"this_property": ["HSE06 single point with band energies (12 atoms, 81 k-points, bands at 12 k-points): 21 s on 16 vCPUs (AMD EPYC).", "r²SCAN+SOC single point with band energies (12 atoms, 144 k-points, with a search for the band edges over many further k-points): 77 s on 16 vCPUs (Intel Xeon).", "HSE06+SOC single point with band energies (12 atoms, 81 k-points, bands at 5 k-points): 5.5 min on 32 vCPUs (Intel Xeon).", "Together these used 3.4 vCPU-hours."]}}